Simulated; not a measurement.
{"formula": "YAlO3", "space_group": "Pnma", "property": "point defect", "of": {"defect": "N on O's site", "site": ["O", "8d", 0.2066, 0.5443, 0.7063]}, "method": {"name": "r²SCAN supercell at one k-point, searched from several starting structures in PBEsol, relaxed in VASP, given its energies by single points in our DFT code, corrected for its size, and set against HSE06's band edges, with VASP's changes of energy in a larger supercell of 200 atoms", "program": "VASP 6.6.1 for the supercells' structures, with our DFT code for their energies, our DFT code for the band edges and the permittivity, and pydefect 0.10.1 for the correction", "known_error": "Twenty-four acceptors' levels were 0.26 eV from measured ones on average, and mostly too deep; formation energies were 0.5 eV off for Schottky and Frenkel pairs, nearly all in halides, and a like calculation of neutral oxygen vacancies was 0.8 eV off; those tests had no larger supercell, with which 21 acceptors' error fell from 0.22 to 0.16 eV. All those tests but the oxygen vacancies' had VASP's energies for the supercells, and not our DFT code's. The cells weren't relaxed again in our DFT code, which would usually change the energies only slightly. A capture's relaxation and emission peak are more sensitive to that."}, "notes": ["The remaining notes are on the crystal's structure and ground state.", "The gap in r²SCAN is typically 20 to 30% too narrow, by our tests."], "structure": {"cell": {"a": 5.326, "b": 7.378, "c": 5.18}, "sites": [["Y", "4c", 0.0528, 0.25, 0.4879], ["Al", "4a", 0, 0, 0], ["O", "4c", 0.4783, 0.25, 0.584], ["O", "8d", 0.2066, 0.5443, 0.7063]], "relaxed_in": "r²SCAN", "starting_structure": "a calculated one from the Materials Project"}, "values": {"host_band_gap_eV": 7.36, "stable_charges": [3, 1, 0, -1], "further_charges_may_be_stable": true, "transition_levels": [{"charges": "+3/+1", "above_valence_band_eV": 1.43, "below_conduction_band_eV": 5.93}, {"charges": "+1/0", "above_valence_band_eV": 1.45, "below_conduction_band_eV": 5.91}, {"charges": "0/-1", "above_valence_band_eV": 2.48, "below_conduction_band_eV": 4.88}], "formation_energy_with_fermi_level_at_valence_band_top_eV": {"+3": -1.83, "+2": -0.33, "+1": 1.04, "0": 2.49, "-1": 4.97}, "formation_energy_with_fermi_level_in_mid_gap_eV": 1.29, "growth_for_these_energies": {"favours_the_defect": "most", "chemical_potentials_from_elements_at_0_K_eV": {"N": -1.03, "O": -4.19}, "in_equilibrium_with": ["N₂ gas at 1000 K and 1 bar", "solid Y₂O₃ from the Materials Project", "solid AlN from the Materials Project"]}, "unpaired_electrons": {"+3": 0, "+1": 2, "0": 1, "-1": 0}, "capture_of_a_carrier": {"charge_before": 0, "captures": "electron", "zero_phonon_line_eV": 4.88, "relaxation_energy_eV": null, "mean_phonon_energy_meV": null, "huang_rhys_factor": null, "classical_barrier_to_nonradiative_capture_eV": null, "emission_peak_if_radiative_eV": null, "emission_width_at_300_K_eV": null}}, "ground_state": {"method": "r²SCAN", "program": "our DFT code", "energy_above_hull_meV_per_atom": 0, "magnetic_order": "none"}, "notes_on_the_results": {"notes": ["Charges from +3 to −1 were calculated, in a supercell of 80 atoms whose images lie 10.4 Å apart. There, at one mean-value k-point, away from Γ, VASP relaxed 86 defect structures with PBEsol, and then, with r²SCAN, the best at each charge that the defect held. A relaxation stops, often at its first step in the second functional, once it is predicted to gain under 4 meV more in the first or 8 meV in the second, and that gain is counted. One that runs out of steps may have up to 50 meV left. The size correction (after Kumagai and Oba) uses a static permittivity of 16.2 to 17.6 by axis. Each of two sites of O had its own search through the charges. The numbers here are for the site O2, on which the defect costs least in r²SCAN, to within 0.05 eV, at a charge of 0.", "Aligned by the mean electrostatic potential, HSE06's valence-band top lies 0.82 eV below r²SCAN's, and its conduction-band bottom 0.28 eV above r²SCAN's, whose gap is 6.27 eV with the supercell's settings. Unless it is said below, a deep level stays put while those edges move, so its depth changes by that edge's shift.", "The formation energies and levels are from single points in our DFT code with r²SCAN, at the same k-point, on the structures that VASP relaxed: the perfect cell's and the defect's at charges of +3, +2, +1, 0 and −1. The elements' energies are our DFT code's too, as the chemical potentials are. The structures, the spins, the orbitals that decide which states count, the changes in the larger supercell and the relaxation that follows a capture are VASP's. So are r²SCAN's own gap and band edges above, and the energy by which the perfect crystal traps a carrier, which therefore compares only roughly with the energies here. Any other structure's energy is VASP's, plus the two codes' difference at the nearest of those charges.", "With r²SCAN, VASP also relaxed the states that are stable or nearly so in a larger supercell, of 200 atoms whose images lie 13.8 Å apart, and corrected them likewise. That changed their energies by −0.09 eV at +3, −0.06 eV at +2, −0.02 eV at +1, 0.00 eV at 0 and −0.02 eV at −1. The results include those changes, while the structures, the relaxation that follows a capture and any other state's energy are the first cell's. Counting from the valence-band top, the first cell alone gave (+3/+1) at 1.40 eV; (+1/0) at 1.43 eV; (0/−1) at 2.50 eV.", "The level (+3/+1) takes more than one electron at once, but there the charge +2 lies 0.06 eV higher, so near that a negative U isn't shown.", "At a charge of −1, it has 2 Al at 1.89 Å and 3 Y at 2.25 to 2.46 Å, where O had 2 Al at 1.91 Å and 3 Y at 2.29 to 2.58 Å. At a charge of 0, with one unpaired electron and 64% of the atoms' spin on one N, it has 2 Al at 1.95 Å and 3 Y at 2.39 to 2.56 Å, where O had 2 Al at 1.91 Å and 3 Y at 2.29 to 2.58 Å. At a charge of +1, with two unpaired electrons and 63% of the atoms' spin on one N, it has 2 Al at 1.97 to 2.00 Å and 3 Y at 2.50 to 2.64 Å, where O had 2 Al at 1.91 Å and 3 Y at 2.29 to 2.58 Å. At a charge of +3, it has 2 O at 1.49 Å, 1 Al at 1.84 Å and 1 Y at 2.38 Å, where O had 2 Al at 1.91 Å and 3 Y at 2.29 to 2.58 Å (of which 2 Y are now 3.11 to 3.27 Å away and 1 Al is now 3.58 Å away), and lies 1.5 Å off the site.", "At a charge of 0 the defect can capture an electron from the conduction-band bottom, which frees 4.88 eV. The energy that the atoms then give to phonons is too sensitive to the small forces that were left on the initial structure, so it isn't given, and nor is what follows from it. Any error in HSE06's gap passes into these energies. The electron is taken from its band's edge, though by this method it first traps itself in this crystal, by 0.43 eV, which would lower the zero-phonon line by as much.", "The levels on the other site are only for information, and are from r²SCAN's energies in the first supercell, counted from HSE06's valence-band top. On O1 it costs 0.05 eV more in mid-gap, and has (+3/+2) at 1.18 eV; (+2/0) at 1.42 eV; (0/−1) at 2.51 eV.", "N₂ and O₂ are taken as no richer than at 1000 K and 1 bar, and all else is at 0 K. With the Fermi level less than 0.61 eV above the valence-band top, or less than 2.39 eV below the conduction-band bottom, its energy is below zero, so it would form until it had pushed the Fermi level back.", "No charge more positive than +3 was calculated, though it may reach one, so a level may be missing, and the formation energy too high. Each charge's spin was chosen at a k-point that splits degenerate levels, and in PBEsol unless another came close there, so a higher one may be the true one. Only the nearest neighbours are listed, so longer bonds may be left out. An element's sites are numbered in the order in which the structure lists them. HSE06 often makes so wide a gap too narrow, by a few tenths of an eV or, in the widest, by over 2 eV, so levels may lie further from one edge or both than is given, and one just inside the true gap may be missed. The edges' error also passes into the formation energies of charged states, and of those with a shallow or localised carrier."]}, "run_times": {"this_property": ["Our DFT code, r²SCAN single point, 7 runs: from 7 s (20 atoms, 54 k-points) to 87 s (80 atoms, 1 k-point, spin-polarised) on 4 vCPUs (Intel Xeon), summing to 6.7 min.", "Our DFT code, HSE06 single point with band energies (20 atoms, 24 k-points, bands at 6 k-points): 25 s on 16 vCPUs (Intel Xeon 6975P-C).", "Our DFT code, r²SCAN single point with band energies (20 atoms, 96 k-points, bands at 4 k-points): 18 s on 4 vCPUs (Intel Xeon Platinum 8488C).", "Our DFT code, r²SCAN DFPT Γ-point phonons, permittivity and Born charges with their ground state (20 atoms, 54 k-points, further k-points of its own for the field's response): 4 s on one H100 GPU.", "pydefect, finite-size charge corrections, 94 runs: 2 to 5 s each on 4 vCPUs, summing to 3.5 min.", "Its runs, timed or not, include those on the perfect crystal, and any on an element, but not those behind its hull of competing phases."]}}